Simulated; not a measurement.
{"formula": "Mg14CrVO16", "space_group": "Pmmm", "property": "phonon spectrum", "method": {"name": "harmonic phonons by finite displacements in r²SCAN+U", "program": "Our DFT code for the forces and phonopy 4.13 for the interpolation, with our own scripts for the force constants and sums", "known_error": "In our tests of r²SCAN, 11 of 136 crystals with a measured structure had an imaginary mode, and in 7 crystals whose lowest mode was at 20i to 73i cm⁻¹, VASP's lay within 9 cm⁻¹ of it."}, "notes": ["The force constants are from frozen waves at 8 distinct wavevectors, on a superlattice that is at least 8 Å across.", "The LO–TO splitting is from Born charges and ε∞ found by perturbation theory in our DFT code with PBEsol+U, on the crystal as relaxed in PBEsol+U, with a U of 2.8 eV on Cr and 2.4 eV on V, so the longitudinal modes and the highest frequency are less sure than the rest.", "The optical frequencies at Γ are without the shift of the longitudinal modes.", "The zone's boundary is listed only where a wave doubles the cell.", "But for a few atoms, the crystal's cell is nearly 16 copies of a smaller one.", "The smaller cell's bands and phonon branches are folded into this one's zone, so a gap may be direct, or a state or mode lie at Γ, only by that folding.", "The dispersion's lines are in the reciprocal axes of the conventional cell, and run from Γ up to the wave that doubles the primitive cell. A point with * is interpolated, which is least sure for the lowest branches, and can make a real mode imaginary. At ζ = 0 the longitudinal modes have their shift for that direction. On a superlattice under 10 Å across, a low mode with * can be off by half or more, as one was in our test of HfVGe. Only the lowest and the highest modes are listed, and … stands for the rest.", "A negative frequency is an imaginary one.", "Wavevectors q are in the reciprocal axes of the conventional cell.", "The remaining notes are on the crystal's structure and ground state.", "In our tests on oxides, the gap in r²SCAN with a U missed measured ones by 0.5 eV on average, and was about as often too wide as too narrow.", "r²SCAN+U can choose the wrong magnetic order, or give one to a crystal that really has none."], "caution": "Some of these results are doubtful; see the notes after them.", "structure": {"cell": {"a": 4.22, "b": 8.384, "c": 8.556}, "sites": [["Mg", "1a", 0, 0, 0], ["Mg", "1c", 0, 0, 0.5], ["Mg", "2o", 0.5, 0.2502, 0], ["Mg", "2p", 0.5, 0.2493, 0.5], ["Mg", "2s", 0.5, 0, 0.2501], ["Mg", "2t", 0.5, 0.5, 0.252], ["Mg", "4u", 0, 0.2507, 0.2517], ["Cr", "1e", 0, 0.5, 0], ["V", "1g", 0, 0.5, 0.5], ["O", "1b", 0.5, 0, 0], ["O", "1d", 0.5, 0, 0.5], ["O", "1f", 0.5, 0.5, 0], ["O", "1h", 0.5, 0.5, 0.5], ["O", "2m", 0, 0.2508, 0], ["O", "2n", 0, 0.2432, 0.5], ["O", "2q", 0, 0, 0.248], ["O", "2r", 0, 0.5, 0.2574], ["O", "4v", 0.5, 0.2503, 0.2496]], "relaxed_in": "r²SCAN+U (U = 1 eV on Cr and 1 eV on V)", "starting_structure": "a calculated one from the Materials Project"}, "values": {"has_imaginary_modes": true, "most_imaginary_frequency_cm-1": -482, "most_imaginary_at": "q = (1/2, 0, 1/2)", "highest_frequency_cm-1": 705, "optical_frequencies_at_gamma_cm-1": [176, 185, 196, 201, 204, 208, 211, 218, 242, 248, 252, 258, 258, 260, 266, 275, 281, 282, 289, 291, 300, 305, 311, 314, 318, 321, 325, 335, 338, 338, 344, 346, 348, 348, 349, 355, 356, 362, 365, 370, 370, 373, 377, 385, 388, 392, 393, 395, 399, 399, 400, 401, 410, 410, 413, 414, 417, 417, 419, 421, 427, 437, 441, 441, 441, 443, 451, 453, 457, 457, 466, 470, 478, 480, 483, 487, 492, 501, 506, 511, 517, 528, 536, 540, 550, 557, 570, 571, 596, 605, 606, 625, 644], "highest_longitudinal_frequency_at_gamma_cm-1": 703, "frequencies_at_zone_boundary_cm-1": {"q = (1/2, 0, 1/2)": [-482, 203, 212, 215, 216, 224, 226, 246, 252, 255, 257, 264, 269, 270, 270, 271, 271, 272, 272, 275, 276, 277, 278, 279, 285, 288, 290, 291, 291, 322, 332, 332, 334, 344, 345, 347, 350, 357, 358, 360, 361, 361, 362, 363, 364, 366, 367, 367, 369, 374, 375, 376, 378, 385, 389, 389, 390, 392, 393, 397, 398, 438, 440, 443, 451, 454, 454, 455, 455, 460, 466, 473, 475, 476, 480, 490, 492, 494, 508, 510, 517, 521, 528, 528, 552, 557, 571, 574, 579, 582, 605, 606, 609, 616, 637, 647], "q = (1/2, 1/2, 1/2)": [-481, 208, 209, 223, 227, 230, 232, 234, 235, 236, 237, 242, 250, 251, 252, 264, 267, 269, 275, 277, 281, 285, 285, 286, 286, 291, 304, 314, 317, 317, 319, 320, 321, 340, 353, 353, 357, 358, 359, 365, 372, 374, 377, 378, 380, 380, 382, 382, 384, 385, 387, 394, 394, 397, 397, 401, 402, 402, 406, 409, 411, 411, 415, 418, 421, 425, 426, 428, 440, 451, 452, 457, 462, 463, 464, 476, 479, 490, 514, 529, 529, 532, 533, 536, 536, 539, 559, 560, 585, 587, 618, 620, 622, 626, 643, 656], "q = (1/2, 1/2, 0)": [-433, 200, 206, 226, 227, 231, 239, 243, 243, 247, 248, 251, 252, 252, 252, 253, 254, 260, 273, 276, 281, 282, 284, 286, 289, 292, 295, 301, 309, 319, 328, 337, 341, 342, 344, 344, 344, 348, 348, 349, 351, 353, 353, 366, 371, 379, 381, 381, 384, 392, 393, 397, 398, 401, 403, 404, 404, 406, 409, 411, 417, 418, 420, 426, 426, 428, 433, 434, 438, 445, 455, 460, 461, 462, 474, 475, 487, 492, 514, 515, 525, 528, 528, 554, 563, 565, 566, 580, 580, 584, 589, 596, 622, 629, 630, 654], "q = (1/2, 0, 0)": [-432, 185, 198, 206, 216, 234, 235, 239, 246, 253, 253, 255, 258, 260, 263, 266, 266, 268, 272, 273, 276, 278, 301, 303, 304, 305, 308, 310, 312, 325, 325, 328, 329, 331, 336, 339, 341, 342, 344, 351, 352, 353, 353, 355, 356, 357, 362, 368, 369, 373, 377, 377, 379, 388, 392, 400, 404, 408, 408, 408, 411, 421, 421, 428, 434, 434, 442, 452, 455, 459, 459, 469, 471, 482, 495, 500, 501, 509, 519, 528, 537, 541, 545, 549, 557, 558, 568, 570, 574, 576, 581, 587, 607, 615, 624, 644], "q = (0, 0, 1/2)": [109, 109, 111, 112, 153, 165, 213, 213, 215, 216, 223, 224, 236, 252, 253, 255, 258, 259, 269, 284, 291, 294, 296, 297, 300, 303, 311, 312, 312, 314, 338, 341, 350, 353, 354, 357, 357, 358, 358, 359, 359, 371, 375, 380, 385, 390, 393, 393, 394, 396, 400, 400, 400, 401, 402, 408, 410, 416, 417, 419, 419, 420, 420, 422, 425, 426, 443, 447, 452, 455, 457, 462, 470, 473, 474, 478, 480, 500, 501, 505, 510, 512, 521, 523, 525, 527, 540, 545, 545, 549, 602, 604, 633, 641, 659, 667], "q = (0, 1/2, 0)": [114, 116, 116, 120, 169, 189, 192, 195, 213, 219, 235, 238, 242, 246, 248, 256, 266, 269, 271, 277, 279, 285, 287, 292, 294, 307, 315, 317, 318, 320, 328, 328, 328, 330, 345, 352, 356, 356, 360, 361, 369, 370, 373, 376, 384, 385, 388, 391, 394, 394, 396, 401, 402, 405, 405, 406, 408, 411, 415, 416, 418, 419, 422, 423, 423, 430, 435, 447, 449, 451, 456, 471, 474, 475, 480, 481, 485, 487, 499, 505, 508, 516, 518, 518, 524, 531, 534, 547, 548, 578, 579, 611, 620, 637, 681, 705], "q = (0, 1/2, 1/2)": [133, 139, 143, 152, 153, 154, 171, 176, 221, 231, 234, 238, 244, 255, 260, 265, 268, 273, 277, 280, 281, 282, 284, 286, 289, 298, 298, 300, 300, 302, 308, 310, 352, 353, 358, 364, 365, 366, 370, 371, 376, 377, 377, 379, 382, 385, 387, 387, 393, 394, 394, 400, 400, 401, 403, 404, 404, 406, 412, 414, 415, 424, 427, 427, 434, 435, 436, 439, 440, 443, 447, 452, 478, 480, 484, 486, 487, 495, 502, 510, 514, 518, 518, 524, 524, 525, 537, 548, 551, 551, 569, 576, 667, 669, 676, 680]}, "dispersion_cm-1": {"(ζ, 0, 0)": {"ζ = 0": [0, 0, 0, 176, 185, 196, 202, 204, 208, 211, 218, 242, 248, 252, 257, 258, 260, "…", 605, 606, 625, 644, 685], "ζ = 1/4*": [-215, 112, 117, 185, 208, 210, 221, 221, 226, 245, 246, 248, 249, 255, 256, "…", 604, 606, 638, 646, 668], "ζ = 1/2": [-432, 185, 198, 206, 216, 234, 235, 239, 246, 253, 253, 255, 258, 260, 263, "…", 587, 607, 615, 624, 644]}, "(0, ζ, 0)": {"ζ = 0": [0, 0, 0, 176, 185, 196, 201, 204, 208, 211, 218, 242, 248, 252, 258, 258, 260, 266, "…", 605, 605, 625, 644, 703], "ζ = 1/4*": [59, 61, 92, 163, 168, 183, 189, 209, 216, 227, 235, 236, 240, 251, 258, "…", 605, 615, 631, 665, 704], "ζ = 1/2": [114, 116, 116, 120, 169, 189, 192, 195, 213, 219, 235, 238, 242, 246, 248, "…", 611, 620, 637, 681, 705]}, "(0, 0, ζ)": {"ζ = 0": [0, 0, 0, 176, 185, 197, 201, 204, 208, 211, 218, 243, 248, 252, 257, 258, 260, "…", 605, 606, 625, 644, 669], "ζ = 1/4*": [57, 58, 81, 152, 158, 202, 206, 211, 217, 222, 227, 228, 235, 237, 253, "…", 606, 623, 642, 643, 669], "ζ = 1/2": [109, 109, 111, 112, 153, 165, 213, 213, 215, 216, 223, 224, 236, 252, 253, "…", 604, 633, 641, 659, 667]}}, "density_of_states": {"bin_width_cm-1": 40, "percent_of_modes": [0, 0, 0, 1, 3, 5, 11, 10, 9, 15, 15, 8, 5, 8, 4, 2, 2, 0], "percent_imaginary": 0.7}, "mean_frequency_cm-1": null, "zero_point_energy_meV_per_atom": null, "vibrational_entropy_J_per_K_mol_atoms": null, "isochoric_heat_capacity_J_per_K_mol_atoms": null}, "ground_state": {"method": "r²SCAN+U", "program": "our DFT code", "energy_above_hull_meV_per_atom": 46, "magnetic_order": "antiferromagnetic"}, "notes_on_the_results": {"notes": ["There are imaginary modes at 4 of the 8 wavevectors that were calculated. The lowest calculated mode is 482i cm⁻¹ at q = (1/2, 0, 1/2). It has 96% of its kinetic energy on O. O moves furthest. So the crystal, as calculated, would distort at 0 K.", "The sums over the modes don't count as values, since they need every mode to be real. With every imaginary mode, which is 0.7% of all, taken as a real one of the same size, the sums over the zone give a mean frequency of 387 cm⁻¹, a zero-point energy of 71.9 meV per atom, and at 298 K an entropy of 14.3 and a heat capacity of 18.6 J/(K·mol of atoms).", "In a magnet with a gap, an imaginary mode of over half the spectrum's highest frequency may mean that the electrons' calculated state is itself unstable, or nearly so, to another order of charges or orbitals. Its size may then be far off, and it needn't show that the real crystal distorts.", "The forces are those of its calculated antiferromagnetic order at 0 K.", "The remaining notes are on the crystal's structure and ground state.", "The lowest calculated mixture of competing phases rests on the fitted energy of Cr, with which that metal's compounds are usually off by 0.1 eV for each of its atoms, and seldom by over 0.3. Alloys and other metal-rich compounds of Cr are left out in r²SCAN+U, and one of them might lower the mixture."]}, "run_times": {"this_property": ["Our DFT code, r²SCAN+U single point, 146 runs (spin-polarised): from 65 s (64 atoms, 48 k-points) to 8.0 min (128 atoms, 24 k-points) on 16 vCPUs (Intel Xeon), summing to 7.8 h.", "Our DFT code, PBEsol+U single point, 3 runs (64 atoms, spin-polarised): from 15 s (3×3×3 k-mesh) to 37 s (72 k-points) on 16 vCPUs (Intel Xeon), summing to 82 s.", "Our DFT code, PBEsol+U search for the lowest filling of the orbitals (64 atoms, 6 k-points, spin-polarised, light settings): 2.5 min on 16 vCPUs (Intel Xeon).", "Our DFT code, PBEsol+U relaxation (64 atoms, 3×3×3 k-mesh, spin-polarised, 6 steps): 43 s on 16 vCPUs (Intel Xeon).", "Our DFT code, PBEsol+U single point with band energies, 2 runs (64 atoms, 72 k-points, spin-polarised): 64 s (bands at 32 k-points) and 82 s (bands at 47 k-points) on 16 vCPUs (Intel Xeon).", "Our DFT code, PBEsol+U DFPT permittivity and Born charges with their ground state (64 atoms, 36 k-points, further k-points of its own for the field's response, spin-polarised): 3.1 min on 16 vCPUs (Intel Xeon).", "phonopy, phonon spectrum and thermal properties from given force constants (32 atoms): 7 s on 4 vCPUs (AMD EPYC).", "phonopy, phonon density of states from given force constants (32 atoms): 3 s on 4 vCPUs (AMD EPYC).", "phonopy, phonon dispersion from given force constants (32 atoms): 2 s on 4 vCPUs (AMD EPYC).", "Together these used 127 vCPU-hours."]}}